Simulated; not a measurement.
{"formula": "PtSn", "space_group": "P6_3/mmc", "property": "relaxed structure and ground state", "method": {"name": "LAK", "program": "VASP 6.6.1", "in_general": "The crystal is relaxed with density functional theory in VASP, a plane-wave PAW code, using LAK, a meta-GGA functional, with spin. DFT starts from a learned potential's guess (PET-MAD or PET-OMat) where that lies near the starting structure, and from the starting structure too where the guess goes far. A few collinear magnetic orders are tried wherever a moment survives, and the relaxation keeps the starting symmetry unless such an order lowers it. All this is at 0 K, for perfectly ordered crystals, without zero-point energy, spin–orbit coupling, a Hubbard U or long-range dispersion forces. VASP gives the energies, forces and stresses, and our own optimiser moves the atoms and the cell, with the stress corrected for the finite cutoff."}, "values": {"volume_Å3_per_atom": 21.35, "density_g_per_cm3": 12.2, "formation_energy_eV_per_atom": -0.481, "band_gap_eV": 0.0, "magnetic_order": "none"}, "structure": {"cell": {"a": 4.21, "c": 5.565}, "sites": [["Pt", "2a", 0, 0, 0], ["Sn", "2c", "1/3", "2/3", 0.25]], "relaxed_in": "LAK", "starting_structure": "a measured one from the Crystallography Open Database", "before_relaxation": {"space_group": "P6_3/mmc", "cell": {"a": 4.108, "c": 5.45}, "sites": [["Pt", "2a", 0, 0, 0], ["Sn", "2c", "1/3", "2/3", 0.25]]}}, "measured": ["Measured at an unlisted temperature: a = 4.108 Å and c = 5.450 Å (Durussel et al., Journal of Alloys and Compounds 215, 175, 1994; COD 1539840). The relaxed volume is 7.2% larger."], "notes_on_the_results": {"notes": ["Relaxed PtSn: space group P6_3/mmc, 4 atoms in the primitive cell, 21.35 Å³ per atom, 12.20 g/cm³", "Neighbours: Pt has 2 Pt at 2.78 Å and 6 Sn at 2.80 Å. Sn has 6 Pt at 2.80 Å. The shortest Sn–Sn distance is 3.69 Å.", "Formation energy: −0.481 eV per atom, from fcc Pt (space group Fm-3m, ferromagnetic in LAK, unlike the real metal) and grey Sn (space group Fd-3m).", "Magnetism: no moments. No lower state came from starting with parallel spins.", "Band gap (LAK): none, so it is a metal. The density of states at the Fermi level, averaged over about 0.1 eV, is 0.36 per eV per atom."]}, "run_times": {"this_calculation": ["VASP, LAK single point, 3 runs (4 atoms, light settings): from 45 s (100 k-points, spin-polarised) to 92 s (384 k-points, spin-polarised) on 4 vCPUs (Intel Xeon), summing to 3.0 min.", "The learned potential PET-OMat, finite-difference Hessian to precondition DFT's relaxation, 2 runs (4 atoms): 8 to 14 s each on 4 vCPUs.", "VASP, LAK relaxation (4 atoms, 294 k-points, 4 steps): 3.6 min on 4 vCPUs (Intel Xeon).", "VASP, LAK relaxation (4 atoms, 1,690 k-points, 4 steps): 5.0 min on 16 vCPUs (AMD EPYC).", "VASP, LAK single point with band energies (4 atoms, 700 k-points, bands at 146 k-points): 4.5 min on 4 vCPUs (Intel Xeon).", "Together these used 2.1 vCPU-hours."]}}